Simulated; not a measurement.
{"formula": "Y2ScZn6", "space_group": "P6/mmm", "property": "orbital make-up of the electronic states", "method": {"name": "r²SCAN, with Löwdin's projections of the states", "program": "our DFT code", "known_error": "In our tests on 61 crystals, our DFT code and VASP agreed within 0.05 eV on a centre and 1 point on a share nine times in ten, but another choice of orbitals often changes a share by 10 to 60% of itself, and typically moves a centre by 0.1 eV, or by 0.3 for an early metal's d and 0.7 for a metal's p."}, "notes": ["Our DFT code projects the states on free atoms' orbitals, made orthogonal by Löwdin's method, and our own script averages over energy, so counts and shares are approximate.", "A shell's centre is the mean energy of the middle 80% of its filled states, over all its element's atoms, and its marks are the means around their 10% and 90% points. Its count includes its share of the bonds, so a formally empty shell has one too.", "In our tests against measurement (in arXiv:1505.05245 and arXiv:2007.11150), r²SCAN put the d states of Zn and Cd 1.6 to 3.2 eV too high.", "Energies are from the Fermi level, and states are counted down to −17 eV. A shell may have gaps between its marks, so its centre is a mean and needn't be a level. Weight in a distant band can pull a mark far out, and the centre too.", "Densities of states are of both spins, and are converged to about 5%, except beside narrow peaks and in dips. Those at the Fermi level are averaged over about 0.1 eV, so beside a steep edge they take in its tail.", "The rest of the states lies in shells that aren't named, such as most elements' outer s, or in no orbital, as between the atoms. Most metals' empty p shells aren't projected on, so their neighbours' counts and shares take in part of that weight.", "The d shells of Y and Sc are wide enough to take in part of the neighbours' states, so their weight in the filled states and at the Fermi level can be too high."], "values": {"filled_shells": {"Y 4d": {"electrons_per_atom": 2.7, "centre_eV": -1.98, "lower_mark_eV": -5.7, "upper_mark_eV": -0.3}, "Sc 3d": {"electrons_per_atom": 2.1, "centre_eV": -1.47, "lower_mark_eV": -5.0, "upper_mark_eV": -0.2}, "Zn 3d": {"electrons_per_atom": 9.9, "centre_eV": -7.28, "lower_mark_eV": -7.7, "upper_mark_eV": -6.8}}, "states_at_the_fermi_level_per_eV_per_atom": 0.56, "mean_states_per_eV_per_atom_in_ranges_from_the_fermi_level": {"−1.5 to 0 eV": 0.6, "−0.3 to 0 eV": 0.52, "0 to 0.3 eV": 0.7, "0 to 1.5 eV": 0.52}, "shares_at_the_fermi_level_percent": {"Y 4d": 39, "Sc 3d": 27, "Zn 3d": 2, "the rest": 33}, "states_at_the_fermi_level_per_eV_per_atom_of_its_element": {"Y 4d": 0.99, "Sc 3d": 1.34, "Zn 3d": 0.013}}, "structure": {"cell": {"a": 7.589, "c": 3.436}, "sites": [["Y", "2c", "1/3", "2/3", 0], ["Sc", "1a", 0, 0, 0], ["Zn", "6k", 0.3281, 0, 0.5]], "relaxed_in": "r²SCAN", "starting_structure": "a calculated one from the Alexandria database"}, "ground_state": {"method": "r²SCAN", "program": "our DFT code", "energy_above_hull_meV_per_atom": 31, "magnetic_order": "none"}, "notes_on_the_results": {"notes": ["Within 1.5 eV of the Fermi level the density of states, per eV and atom and averaged over about 0.1 eV, is highest (0.80) at +0.30 eV. It stays above half of that from −1.48 to +1.03 eV. Within 1.5 eV of the Fermi level it is lowest (0.34) at the upper end of that range."]}, "run_times": {"this_property": ["Our DFT code, r²SCAN single point with density of states (9 atoms, 360 k-points, 1,900-point k-mesh for the density of states): 13 s on 16 vCPUs (AMD EPYC)."]}}